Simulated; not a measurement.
{"material": "amorphous Si₅₆B₄₄ oxide", "nominal_atomic_percent": {"B": 15.83, "O": 64.03, "Si": 20.14}, "how_its_cells_were_made": "The learned potential PET-MAD-S 1.6 cooled 6 melts of about 101 atoms (starting temperature 4300 to 4500 K) at 120 K/ps, with its pressure corrected to DFT's, to 45% of their starting temperature, and then to 300 K in a few ps. VASP, in r²SCAN+rVV10 without spin, then relaxed each glass's atoms and volume at 0 K. Springs kept the hot anions from pairing. So fast a quench leaves more disorder than a real glass has, and the composition may really crystallise or unmix.", "caution": "Some of these results are doubtful; see the notes after them.", "cell": "Number 4 of 6. One cell's values scatter about the glass's.", "atoms_in_the_cell": {"B": 16, "O": 64, "Si": 20}, "structure": {"method": "A learned potential's quench, last relaxed in r²SCAN+rVV10 by our DFT code.", "cubic_cell_side_angstrom": 11.365, "positions_angstrom": {"B": [[5.63, 7.08, 4.01], [6.67, 3.69, 7.8], [10.24, 5.98, 0.89], [9.23, 8.51, 2.81], [5.48, 2.3, 0.08], [7.82, 5.93, 1.28], [11.12, 10.33, 5.6], [7.96, 10.71, 2.82], [1.99, 0.3, 5.74], [11.08, 5.46, 10.02], [2.4, 4.24, 11.32], [0.59, 8.07, 6.44], [8.56, 2.92, 2.9], [6.15, 0.22, 10.28], [4.95, 9.82, 0.03], [4.94, 8.45, 2.04]], "O": [[0.11, 6.84, 6.77], [4.96, 2.87, 10.31], [0.11, 0.61, 10.09], [6.47, 2.44, 7.26], [2.39, 3.05, 10.64], [8.9, 6.32, 0.64], [11.13, 6.09, 11.24], [7.82, 11.2, 4.08], [2.56, 2.2, 2.6], [8.92, 6.58, 6.12], [2.27, 7.7, 9.49], [5.42, 2.97, 1.26], [4.94, 1.33, 3.29], [0.34, 3.48, 3.17], [5.56, 8.96, 0.92], [0.79, 5.51, 9.18], [11.15, 8.96, 5.78], [5.7, 10.31, 10.36], [4.48, 6.39, 4.17], [9.97, 4.74, 9.71], [8.02, 9.05, 5.64], [6.78, 0.68, 9.16], [2.86, 5.4, 10.73], [7.28, 2.54, 3.11], [5.76, 8.0, 3.02], [1.85, 8.41, 6.88], [5.14, 3.9, 3.71], [7.89, 0.14, 1.72], [7.87, 4.08, 8.31], [9.09, 1.31, 11.0], [9.06, 7.5, 3.7], [3.57, 8.51, 2.18], [9.9, 10.95, 5.61], [4.95, 0.27, 7.31], [10.9, 5.43, 4.73], [3.4, 9.83, 8.47], [9.09, 3.96, 3.6], [2.61, 4.64, 3.66], [6.67, 6.9, 4.88], [3.64, 10.19, 0.19], [3.83, 4.48, 5.91], [3.05, 11.0, 2.65], [8.22, 9.39, 2.63], [10.47, 11.26, 1.52], [5.66, 4.61, 7.81], [1.27, 9.66, 1.33], [10.71, 9.49, 10.96], [2.26, 0.32, 7.08], [3.4, 0.92, 9.38], [0.73, 9.68, 8.74], [9.38, 2.27, 2.02], [10.19, 4.51, 7.1], [6.82, 5.54, 1.85], [5.97, 1.03, 0.01], [7.51, 0.09, 6.66], [3.46, 3.18, 8.16], [9.66, 10.97, 8.95], [2.87, 0.92, 4.91], [10.4, 8.62, 2.1], [3.27, 5.77, 8.12], [9.84, 2.34, 8.63], [1.88, 4.31, 1.2], [0.86, 11.07, 5.28], [10.61, 5.58, 2.11]], "Si": [[2.31, 6.09, 9.38], [3.53, 0.02, 8.04], [9.46, 3.91, 8.41], [9.22, 0.89, 1.19], [6.44, 0.85, 7.58], [2.1, 8.89, 8.41], [4.08, 4.52, 7.48], [8.15, 7.54, 5.07], [3.35, 1.02, 3.37], [3.53, 2.51, 9.62], [1.86, 3.64, 2.66], [9.95, 1.1, 9.63], [5.72, 2.69, 2.83], [2.84, 9.83, 1.57], [11.05, 10.42, 9.68], [10.57, 4.6, 3.4], [8.31, 10.63, 5.53], [10.35, 5.83, 6.18], [11.05, 9.78, 1.15], [4.03, 4.86, 4.37]]}}, "density": {"method": "The volume that VASP's r²SCAN+rVV10 gave after the learned potential's quench.", "known_error": "It was 4% from the measured density (root mean square) in 45 oxide glasses and dense films.", "g_per_cm3": 1.99}, "thermal_conductivity": {"method": "Calculated by the harmonic theory of Allen and Feldman, in r²SCAN+rVV10 without spin, by our plane-wave PAW DFT code. That relaxed the cell's atoms again at its volume, to 0.003 eV/Å, and found its force constants by perturbation theory, at 500 eV and Γ. They were interpolated to 4×4×4 wavevectors, with the long-ranged forces of the Born charges. A mode's diffusivity sums its couplings to the others by the heat flux, and we gave that sum's delta function a Gaussian's standard deviation of 1.7 meV, which is four spacings of the lower half of the modes. The modes have Bose–Einstein statistics, and the structure is frozen at every temperature. Anharmonicity, the long free paths of sound waves, any electrons' heat and a film's interfaces are left out.", "known_error": "It usually reads low, and it failed its check on films. For about 55 bulk oxide glasses at room temperature, it gave a median 0.8 of the measured value, and 0.65 to 1.1 for eight in ten. About a quarter of those were measured as diffusivities, which we multiplied by our own heat capacities. For 19 oxide and nitride films the median was 0.8 too, but that range was 0.5 to 1.6, and it predicted the changes between one laboratory's films no better than assuming none. In–Zn and In–Ga–Zn oxides read 0.45 to 0.75, and no oxide of Hf or Zr could be checked. Other temperatures are nearly unchecked, and the cold values can be much lower still, as Si₃N₄'s was at 100 K.", "at_300_k_w_per_m_k": 0.734, "along_x_y_and_z_at_300_k_w_per_m_k": [0.756, 0.679, 0.768], "by_temperature_w_per_m_k": {"100 K": 0.38, "150 K": 0.509, "200 K": 0.605, "250 K": 0.677, "300 K": 0.734, "400 K": 0.817, "500 K": 0.873, "600 K": 0.912}}, "dielectric_response": {"method": "Perturbation theory in r²SCAN+rVV10 by our DFT code, on a shifted 2×2×2 mesh, with the ions' part from the harmonic modes at Γ. One soft mode can dominate that part in a cell.", "known_error": "These weren't themselves checked against measurements. In 356 oxide cells both constants were a median 2% above those of a method in VASP, whose static constant erred by about 25% against measured oxides. That one was 1.6 to 1.8 times too high for five of nine films with much La or Zr, and only 0.4 to 0.6 of the four highest measured constants, those of Nb₂O₅, SrTa₂O₆, LaLuO₃ and a bismuth borate.", "electronic_dielectric_constant": 2.08, "static_dielectric_constant": 3.51, "mean_born_charges_e": {"B": 2.15, "O": -1.55, "Si": 3.24}}, "notes_on_the_results": {"caution": ["In this cell, as last relaxed in r²SCAN+rVV10 by our DFT code, boron has only two neighbours within 2 Å at 1 of 16 sites. The learned potential's fast quench often leaves such atoms, which a real glass needn't have. In r²SCAN+rVV10, cells with them typically have a harmonic mode at 1,800 to 2,100 cm⁻¹, which cells without them lack."]}, "run_times": ["r²SCAN+rVV10 relaxation, perturbation theory with a field and Allen–Feldman sums in our DFT code (100 atoms): 392 s on 16 vCPUs (AMD EPYC)."]}